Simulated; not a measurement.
{"material": "amorphous NbSmO₄ on Ge", "family": "amorphous insulators on silicon, germanium and other cubic channels", "design": {"channel": "Ge", "host": "Sm", "guest": "Nb", "share": 0.5, "nitrogen": 0}, "what": "one cell of amorphous NbSmO₄", "formula": "Nb16Sm16O64", "method": "Quenched from the melt with the learned potential PET-MAD, which also gave the vibrations, and relaxed with its cell in r²SCAN (our DFT code). The gap with vibrations is from one snapshot, so its difference from the gap at rest is noisy. A gap is at Γ. It passes over one filled level for every 20 anions, and up to as many empty ones that are spread over fewer than ten atoms. The number of empty levels that are passed over is 1 in r²SCAN, 1 in HSE06, and in dielectric-dependent PBE0 1 at rest and 2 in the snapshot. So those four gaps may not all end on the same level. With 1 empty level passed over in each, and the same filled ones, the gaps would be 3.44, 4.47, 5.04 and 4.77 eV. Our DFT code is version 0.2.0, and VASP is version 6.6.1, in our patched build r10. PET-MAD gives forces in two ways, as the gradient of its energy and by a quicker direct prediction, which needn't agree with it. This cell was quenched with the gradient, and the glasses in the method's own check against measurements with the direct forces. The optical permittivity is from r²SCAN in VASP.", "check_against_measurements": {"summary": "This method failed its check, against internal photoemission from one group on 12 channels and photoemission from seven groups on silicon. Between channels, a change in the insulator's conduction edge over the channel's valence edge was 0.68 eV off (root mean square), where 0.5 was allowed and predicting no change gives 0.70. A change of insulator was 0.69 eV off for electrons, against 0.64, and 0.87 for holes, against 0.92. Without silica, both were about twice as far off as predicting no change. Against internal photoemission, the conduction edges of insulators other than silica lay 0.5 eV too low on silicon, on average, and 0.5 eV too high on germanium. Barriers for holes were 0.7 eV too high on average, and Al₂O₃'s and HfO₂'s on silicon 0.9 to 2.3 eV too high. Nine of the alloy channels weren't compared, SiGe among them. The channel's gap, which the barrier for electrons subtracts, is unchecked, as are the density, the permittivity and the bonds.", "properties": {}}, "known_limit": "Where our DFT code holds a lanthanide's 4f shell in the core, it uses pslibrary's PAW files with an added f projector. That projector was set by agreement with VASP, so a repeat in VASP isn't wholly independent.", "caveats": ["The learned potential treated Sm as Y. DFT has Sm with its 4f shell in the core, so the edges leave out any 4f levels.", "By our own rule, a cell is partly crystallised if its cations' strongest Bragg peak is over half a perfect crystal's. Glassy ones have 0.15 to 0.4 of it, and some lie between.", "The hybrid's gaps of these glasses can miss those of real films by about 2 eV either way. Silica's is 9.9 eV against a measured 8.9 (Afanas'ev and Stesmans, 2000)."], "quench_ps": 13.8, "partly_crystallised": false, "density_g_cm3": 5.99, "optical_permittivity_zz": 4.368, "gap_ev": {"r2scan": 3.438, "hse06": 4.467, "dielectric_dependent_pbe0": 5.042, "dielectric_dependent_pbe0_with_vibrations": 4.805}, "cations": {"Nb": {"anions_around": 5.688, "median_bond_angstrom": 1.948}, "Sm": {"anions_around": 7.312, "median_bond_angstrom": 2.418}}, "largest_force_left_ev_angstrom": 0.04, "structure_from_learned_potential": {"lattice_angstrom": [[11.101, 0.0, 0.0], [0.0, 11.101, 0.0], [0.0, 0.0, 11.101]], "sites_fractional": [["O", 0.3454, 0.9082, 0.3605], ["Sm", 0.3049, 0.687, 0.826], ["O", 0.2137, 0.68, 0.4127], ["O", 0.7515, 0.3439, 0.0247], ["Sm", 0.9939, 0.7243, 0.7651], ["Sm", 0.9348, 0.1653, 0.3529], ["O", 0.2296, 0.8618, 0.8859], ["O", 0.6745, 0.5889, 0.2028], ["O", 0.5926, 0.3786, 0.4543], ["O", 0.4492, 0.9808, 0.5525], ["Nb", 0.7637, 0.4391, 0.1881], ["O", 0.8451, 0.039, 0.6398], ["Sm", 0.8043, 0.4159, 0.8357], ["O", 0.5988, 0.1281, 0.6736], ["Sm", 0.6163, 0.7498, 0.3166], ["Nb", 0.2971, 0.4931, 0.1186], ["Nb", 0.0365, 0.9769, 0.587], ["O", 0.8317, 0.4698, 0.3439], ["Nb", 0.757, 0.1817, 0.6487], ["O", 0.2322, 0.109, 0.2983], ["O", 0.7528, 0.1802, 0.4576], ["Nb", 0.1409, 0.4058, 0.8473], ["O", 0.2284, 0.3672, 0.9971], ["O", 0.7622, 0.702, 0.4679], ["O", 0.9643, 0.9752, 0.4185], ["O", 0.4812, 0.7829, 0.1791], ["O", 0.1189, 0.4137, 0.6605], ["O", 0.0371, 0.1574, 0.5575], ["O", 0.5911, 0.3499, 0.2191], ["O", 0.328, 0.639, 0.0269], ["Nb", 0.3444, 0.0633, 0.4303], ["O", 0.1723, 0.7095, 0.6638], ["O", 0.0251, 0.7711, 0.9789], ["O", 0.8457, 0.5864, 0.7212], ["O", 0.0436, 0.3279, 0.3981], ["O", 0.9742, 0.0254, 0.9652], ["O", 0.3256, 0.4738, 0.8012], ["O", 0.4764, 0.2715, 0.8713], ["Sm", 0.681, 0.6873, 0.7857], ["Sm", 0.9064, 0.1976, 0.0315], ["Nb", 0.1417, 0.2973, 0.5331], ["Nb", 0.1145, 0.9147, 0.9904], ["O", 0.9917, 0.3452, 0.895], ["O", 0.2763, 0.3464, 0.225], ["O", 0.6213, 0.4618, 0.753], ["Sm", 0.8305, 0.9816, 0.836], ["O", 0.7229, 0.5935, 0.9537], ["Sm", 0.3474, 0.7953, 0.5348], ["Sm", 0.02, 0.5235, 0.3014], ["O", 0.3486, 0.5879, 0.5945], ["O", 0.7984, 0.1969, 0.8166], ["O", 0.2249, 0.2456, 0.7917], ["O", 0.83, 0.7888, 0.8619], ["O", 0.7458, 0.9024, 0.3371], ["O", 0.3858, 0.1904, 0.0738], ["Sm", 0.8576, 0.6993, 0.0559], ["Nb", 0.6271, 0.2462, 0.3553], ["O", 0.7946, 0.2677, 0.2465], ["O", 0.4867, 0.6896, 0.4394], ["O", 0.2762, 0.1963, 0.5274], ["Nb", 0.4819, 0.4483, 0.8486], ["O", 0.176, 0.8907, 0.1412], ["O", 0.7187, 0.8303, 0.1096], ["O", 0.645, 0.8987, 0.7653], ["O", 0.9421, 0.7239, 0.2825], ["O", 0.4841, 0.4485, 0.0212], ["Nb", 0.2195, 0.2026, 0.1614], ["O", 0.6136, 0.1008, 0.2192], ["O", 0.0522, 0.2292, 0.1652], ["O", 0.0085, 0.5627, 0.4995], ["O", 0.1115, 0.5697, 0.8527], ["O", 0.0229, 0.9313, 0.7499], ["O", 0.4992, 0.6346, 0.8609], ["Sm", 0.5395, 0.6408, 0.0593], ["O", 0.4056, 0.5514, 0.2361], ["Nb", 0.7323, 0.9924, 0.164], ["O", 0.4215, 0.8227, 0.7178], ["Sm", 0.5805, 0.2333, 0.0569], ["O", 0.4753, 0.1621, 0.3883], ["O", 0.8134, 0.3453, 0.6362], ["O", 0.4075, 0.0421, 0.8387], ["O", 0.9615, 0.8099, 0.5659], ["Sm", 0.8167, 0.5144, 0.5349], ["Nb", 0.3252, 0.1747, 0.9037], ["Sm", 0.2945, 0.7604, 0.2246], ["Nb", 0.1785, 0.5814, 0.547], ["O", 0.8837, 0.0494, 0.1925], ["Nb", 0.8802, 0.8145, 0.4081], ["O", 0.723, 0.0741, 0.0104], ["O", 0.2399, 0.4342, 0.4599], ["O", 0.197, 0.1057, 0.0015], ["O", 0.1662, 0.574, 0.1804], ["Nb", 0.5048, 0.9737, 0.716], ["O", 0.1981, 0.9621, 0.5455], ["Sm", 0.4317, 0.5006, 0.4311], ["O", 0.9072, 0.509, 0.1261]]}, "structure_after_r2scan": {"lattice_angstrom": [[10.862, 0.402, 0.266], [0.402, 10.539, -0.112], [0.266, -0.112, 11.929]], "sites_fractional": [["O", 0.3891, 0.8811, 0.3705], ["Sm", 0.2688, 0.7265, 0.8501], ["O", 0.2345, 0.6796, 0.4182], ["O", 0.7338, 0.3575, 0.0472], ["Sm", 0.9653, 0.6882, 0.704], ["Sm", 0.9533, 0.1348, 0.3358], ["O", 0.2441, 0.9499, 0.9253], ["O", 0.6784, 0.6072, 0.1971], ["O", 0.5938, 0.3577, 0.4504], ["O", 0.4895, 0.9512, 0.5387], ["Nb", 0.7535, 0.4427, 0.1957], ["O", 0.8618, 0.0391, 0.6283], ["Sm", 0.7789, 0.415, 0.8098], ["O", 0.5859, 0.1399, 0.6388], ["Sm", 0.6012, 0.7977, 0.3127], ["Nb", 0.2811, 0.5034, 0.116], ["Nb", 0.0579, 0.9631, 0.5904], ["O", 0.8114, 0.4533, 0.3476], ["Nb", 0.7501, 0.1841, 0.6263], ["O", 0.2559, 0.1097, 0.3283], ["O", 0.7665, 0.1625, 0.4469], ["Nb", 0.1243, 0.4229, 0.8515], ["O", 0.192, 0.421, 0.997], ["O", 0.7567, 0.7334, 0.4497], ["O", 0.0151, 0.9626, 0.4231], ["O", 0.4739, 0.8058, 0.1692], ["O", 0.117, 0.4146, 0.675], ["O", 0.0684, 0.1433, 0.6241], ["O", 0.5853, 0.3541, 0.2375], ["O", 0.2938, 0.6612, 0.0403], ["Nb", 0.3606, 0.0504, 0.4446], ["O", 0.1899, 0.691, 0.6636], ["O", 0.0558, 0.8021, 0.0149], ["O", 0.7753, 0.5975, 0.6872], ["O", 0.0187, 0.2879, 0.4493], ["O", 0.9887, 0.064, 0.9376], ["O", 0.2931, 0.4963, 0.8035], ["O", 0.4384, 0.2574, 0.8923], ["Sm", 0.6471, 0.7191, 0.7993], ["Sm", 0.9377, 0.2454, 0.054], ["Nb", 0.1362, 0.2854, 0.558], ["Nb", 0.098, 0.965, 0.0275], ["O", 0.9681, 0.3657, 0.89], ["O", 0.3182, 0.3287, 0.198], ["O", 0.5781, 0.4326, 0.7636], ["Sm", 0.8488, 0.9974, 0.8252], ["O", 0.7176, 0.5926, 0.9384], ["Sm", 0.3855, 0.7589, 0.5405], ["Sm", 0.0213, 0.4752, 0.3317], ["O", 0.3639, 0.5352, 0.5589], ["O", 0.7636, 0.2023, 0.7859], ["O", 0.2033, 0.2444, 0.8303], ["O", 0.8428, 0.7825, 0.8499], ["O", 0.7937, 0.9321, 0.3119], ["O", 0.3769, 0.1248, 0.0649], ["Sm", 0.8887, 0.6731, 0.0112], ["Nb", 0.6441, 0.222, 0.3485], ["O", 0.798, 0.2317, 0.2338], ["O", 0.5346, 0.641, 0.4281], ["O", 0.292, 0.188, 0.5436], ["Nb", 0.4447, 0.4421, 0.8595], ["O", 0.1894, 0.9738, 0.1632], ["O", 0.7577, 0.8353, 0.0979], ["O", 0.6486, 0.9373, 0.7767], ["O", 0.9716, 0.7026, 0.3061], ["O", 0.4627, 0.4424, 0.023], ["Nb", 0.2375, 0.1762, 0.1801], ["O", 0.6202, 0.0838, 0.2115], ["O", 0.0741, 0.2579, 0.2157], ["O", 0.016, 0.5628, 0.5166], ["O", 0.0602, 0.5986, 0.8617], ["O", 0.0413, 0.8999, 0.7349], ["O", 0.466, 0.6343, 0.8788], ["Sm", 0.5323, 0.64, 0.063], ["O", 0.3996, 0.5724, 0.2172], ["Nb", 0.771, 0.0006, 0.1451], ["O", 0.4573, 0.8077, 0.7147], ["Sm", 0.563, 0.2354, 0.069], ["O", 0.4941, 0.1412, 0.391], ["O", 0.7915, 0.3519, 0.6146], ["O", 0.3802, 0.0536, 0.7802], ["O", 0.9582, 0.8119, 0.5564], ["Sm", 0.7123, 0.5287, 0.5096], ["Nb", 0.3036, 0.1378, 0.9135], ["Sm", 0.2809, 0.7819, 0.2367], ["Nb", 0.1902, 0.5748, 0.5366], ["O", 0.9447, 0.0359, 0.1481], ["Nb", 0.8961, 0.8171, 0.4031], ["O", 0.742, 0.0891, 0.0118], ["O", 0.2139, 0.4098, 0.4434], ["O", 0.1578, 0.1644, 0.0312], ["O", 0.1568, 0.5626, 0.2116], ["Nb", 0.5128, 0.986, 0.6945], ["O", 0.2295, 0.9441, 0.5453], ["Sm", 0.4213, 0.461, 0.3786], ["O", 0.9143, 0.4708, 0.1381]]}, "run_times": ["r²SCAN and HSE06 on the channel's crystal in our DFT code (8 atoms): 44 s on 16 vCPUs (Intel Xeon).", "melt and quench of the insulator on the channel with PET-MAD, 10 runs (224 atoms): 546 to 1,576 s each on 16 vCPUs (AMD EPYC, Intel Xeon).", "r²SCAN relaxation of the stack in our DFT code, 10 runs (224 atoms): 318 to 678 s each on 16 vCPUs (AMD EPYC, Intel Xeon).", "melt, quench and vibrations of the glass with PET-MAD, on its energy's gradient, 6 runs (96 atoms): 2,346 to 3,596 s each on 4 vCPUs (AMD EPYC).", "r²SCAN relaxation of the glass in our DFT code, 6 runs (96 atoms): 144 to 917 s each on 16 vCPUs (AMD EPYC, Intel Xeon).", "levels of the glass in our DFT code, once with HSE06 and twice with dielectric-dependent PBE0, 6 runs (96 atoms): 215 to 375 s each on 16 vCPUs (AMD EPYC)."]}